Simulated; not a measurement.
{"formula": "NiPd4Al5", "space_group": "P4/mmm", "property": "Bader charges", "method": {"name": "r²SCAN, with Bader's analysis of the density", "program": "our DFT code", "known_error": "In our tests on over 100 crystals, our DFT code's and VASP's mean charges of an element differed by 0.01 e in the median, and by about 0.3 e at most, in perchlorates, where our DFT code's match a calculation with all the electrons."}, "notes": ["Sites are numbered by element in the order of the structure's list, and are given only where an element's atoms differ by 0.05 e or more.", "A Bader charge is not an oxidation state: in a salt it's usually smaller, and in an alloy it also counts how the atoms share the space.", "Our own script averages the atoms' charges, and gives any maximum of the density on a bond between two like atoms of a non-metal or metalloid to those atoms.", "Electrons between the atoms, as in an electride, count as an atom's unless the density has a maximum there."], "values": {"mean_charges_e": {"Ni": -1.71, "Pd": -1.82, "Al": 1.8}, "charges_of_unlike_sites_e": {"Al1": 1.82, "Al2": 1.74, "Al3": 1.84}, "mean_basin_volumes_Å3": {"Ni": 18.0, "Pd": 21.6, "Al": 6.6}}, "structure": {"cell": {"a": 3.003, "c": 15.222}, "sites": [["Ni", "1a", 0, 0, 0], ["Pd", "2g", 0, 0, 0.1925], ["Pd", "2g", 0, 0, 0.3969], ["Al", "1d", 0.5, 0.5, 0.5], ["Al", "2h", 0.5, 0.5, 0.0894], ["Al", "2h", 0.5, 0.5, 0.295]], "relaxed_in": "r²SCAN", "starting_structure": "a calculated one from the Alexandria database"}, "ground_state": {"method": "r²SCAN", "program": "our DFT code", "energy_above_hull_meV_per_atom": 37, "magnetic_order": "none"}, "run_times": {"this_property": ["Our DFT code, r²SCAN single point with Bader charges (10 atoms, 676 k-points): 32 s on 4 vCPUs (AMD EPYC)."]}}